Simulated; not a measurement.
{"formula": "Fe5SiB2", "space_group": "I4/mcm", "property": "lattice thermal conductivity", "of": {"temperature_K": 600}, "method": {"name": "the phonons' Boltzmann equation with three-phonon, four-phonon and isotope scattering but none by electrons or spins, and wave-like tunnelling between branches, on forces from r²SCAN", "program": "The DFT code, phono3py 4.13 and FourPhonon 1.3, with our own scripts for the force constants", "known_error": "In our test on six metals, against the lattice's part in published calculations that have the electrons' scattering, three came within 15% and three were about 2 to 4 times too high, and four carbides and nitrides that we checked for their high values were 4 to 9 times too high."}, "notes": ["The crystal is taken as perfectly ordered, and any mixing of its elements on one kind of site, as in a solid solution, would usually lower the conductivity, and greatly if their masses differ widely.", "The conductivity is a mean over directions, for the perfect lattice as it is at 0 K, whether or not that survives to this temperature.", "The force constants were fitted to the forces in 68 randomly displaced supercells, without the long-range forces of Born charges, which need a gap.", "The forces are those of the ferromagnetic state that was calculated, at 0 K. Heat that the spins carry is left out, and so is their scattering of phonons. That scattering would lower the lattice's part, above all where the spins are disordered.", "In r²SCAN the crystal has no gap, or one of under 0.1 eV. Heat that electrons carry, which is most of a good metal's, is left out, and so is their scattering of phonons. In our test, InAs, InSb and black phosphorus, whose calculated gaps are under 0.1 eV, came within 13% of their measured conductivities. Cu, TiC and θ-TaN came within 15% of the lattice's part in published calculations that have that scattering, but W was 4 times as high. Al was about 2 to 3.5 times as high as published even without it. TiN, HfN, TaC and NbC, which were checked for their high values, were 4 to 9 times as high as published lattice parts.", "The strongest bonds set the cubic forces' share, which says little of a loosely held atom.", "The carriers' medians are weighted by the heat that each mode carries, and that of the free path needn't be the product of the other two. These medians follow whichever modes still carry the heat, so more scattering can raise them.", "Branches are counted from the lowest at each wavevector.", "The phonons' mesh has 490 wavevectors, and a listed mode's share of the heat is that of all its equivalent wavevectors together. The modes nearest Γ also stand for the longer waves that the mesh misses, so their shares, and those of the lowest frequencies, depend on the mesh.", "Tunnelling between branches is in the conductivity, and is left out of the shares of the heat and of the medians. Tunnelling isn't calculated again for any figure in grains, with one isotope or without four-phonon scattering.", "The grains' walls are taken to scatter every phonon.", "The heat capacity and the diffusivity too are the vibrations' alone.", "The supercells' electrons are smeared by 0.2 eV, which weakens any anomaly that comes from the Fermi surface.", "Wavevectors q are in the reciprocal axes of the conventional cell.", "The remaining notes are on the crystal's structure and ground state.", "r²SCAN can give a metal moments that are too large, or that the real one lacks, and can choose the wrong order."], "structure": {"cell": {"a": 5.549, "c": 10.262}, "sites": [["Fe", "4c", 0, 0, 0], ["Fe", "16l", 0.1683, 0.6683, 0.1381], ["Si", "4a", 0, 0, 0.25], ["B", "8h", 0.3825, 0.8825, 0]], "relaxed_in": "r²SCAN", "starting_structure": "a calculated one from the Materials Project"}, "values": {"conductivity_W_per_m_K": 7.2, "conductivity_by_axis_W_per_m_K": {"a": 7.2, "b": 7.2, "c": 7.3}, "isotopically_pure_conductivity_W_per_m_K": 7.3, "conductivity_in_100_nm_grains_W_per_m_K": 5.6, "lattice_thermal_diffusivity_mm2_per_s": 1.8, "isochoric_heat_capacity_MJ_per_m3_K": 3.96, "heat_carriers": {"median_free_path_nm": 22, "median_speed_km_per_s": 3.7, "median_lifetime_ps": 6.1, "percent_of_heat_capacity_that_carries_half_the_heat": 1.1}, "frequency_below_which_heat_is_carried_cm-1": {"50%": 106, "90%": 222}, "percent_of_heat_by_frequency_cm-1": {"0 to 50": 11, "50 to 75": 13, "75 to 100": 23, "100 to 125": 21, "125 to 150": 10, "150 to 175": 4, "175 to 200": 4, "200 to 225": 5, "225 to 250": 5, "over 250": 4}, "percent_of_heat_by_branch": {"1": 22, "2": 21, "3": 32, "4": 3, "5": 1, "6": 1, "7 to 48": 20}, "modes_that_carry_the_most_heat": [{"branch": 3, "at": "q = (1/7, 0, 0)", "equivalent_wavevectors": 4, "frequency_cm-1": 60, "speed_km_per_s": 6.8, "lifetime_ps": 18, "percent_of_heat": 5.3}, {"branch": 3, "at": "q = (1/7, 0, 1/5)", "equivalent_wavevectors": 8, "frequency_cm-1": 79, "speed_km_per_s": 6.9, "lifetime_ps": 9.3, "percent_of_heat": 4.3}, {"branch": 3, "at": "q = (1/7, 1/7, 1/5)", "equivalent_wavevectors": 8, "frequency_cm-1": 100, "speed_km_per_s": 6.4, "lifetime_ps": 11, "percent_of_heat": 4.1}, {"branch": 3, "at": "q = (1/7, 0, 2/5)", "equivalent_wavevectors": 8, "frequency_cm-1": 107, "speed_km_per_s": 5.8, "lifetime_ps": 9.9, "percent_of_heat": 2.6}, {"branch": 3, "at": "q = (1/7, 1/7, 0)", "equivalent_wavevectors": 4, "frequency_cm-1": 87, "speed_km_per_s": 6.7, "lifetime_ps": 11, "percent_of_heat": 2.5}, {"branch": 3, "at": "q = (0, 0, 1/5)", "equivalent_wavevectors": 2, "frequency_cm-1": 42, "speed_km_per_s": 6.5, "lifetime_ps": 25, "percent_of_heat": 2.2}, {"branch": 1, "at": "q = (1/7, 0, 1/5)", "equivalent_wavevectors": 8, "frequency_cm-1": 40, "speed_km_per_s": 3.8, "lifetime_ps": 15, "percent_of_heat": 2.2}, {"branch": 2, "at": "q = (1/7, 0, 0)", "equivalent_wavevectors": 4, "frequency_cm-1": 40, "speed_km_per_s": 4.6, "lifetime_ps": 12, "percent_of_heat": 1.6}], "heat_capacity_weighted_anharmonic_linewidth_percent_of_frequency": 1.6, "cubic_forces_at_classical_thermal_displacements_percent_of_harmonic": 19, "four_phonon_percent_of_heat_carrying_phonons_scattering": 9, "tunnelling_percent_of_conductivity": 5}, "ground_state": {"method": "r²SCAN", "program": "dft", "energy_above_hull_meV_per_atom": 0, "magnetic_order": "ferromagnetic"}, "notes_on_the_results": {"notes": ["The conductivity would be 11% higher without four-phonon scattering, and unchanged in the relaxation-time approximation.", "Our own correction for the longest sound waves, which phono3py's mesh samples poorly, gives 11% of the conductivity.", "A separate calculation of its harmonic spectrum, by frozen waves, found no imaginary mode at its own wavevectors."]}, "run_times": {"this_property": ["Drawing of randomly displaced supercells: 2 s on 4 vCPUs (AMD EPYC).", "r²SCAN single point, 72 runs (spin-polarised): from 2.4 min (48 atoms, 45 k-points) to 97 min (80 atoms, 72 k-points) on 16 vCPUs, summing to 12 h.", "phono3py and FourPhonon, phonon Boltzmann transport with three-phonon scattering and randomly sampled four-phonon processes, after a fit of force constants to given forces (16 atoms, 490 three-phonon q-points): 4.0 min on 16 vCPUs (AMD EPYC).", "Together these used 191 vCPU-hours."]}}